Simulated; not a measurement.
{"formula": "CsH3As4O12", "space_group": "P1", "property": "refractive index and optical absorption", "method": {"name": "r²SCAN by independent particles, moved to HSE06's gap, without excitons, local fields, phonons or spin–orbit coupling", "program": "dft", "known_error": "In our tests on 54 crystals with direct gaps over 1.2 eV, it missed the refractive index measured below the gap by 3% on average, while Abbe numbers were about a quarter too high, and absorption near the edge was often only half the measured."}, "notes": ["The remaining notes are on the crystal's structure and ground state.", "The gap in r²SCAN is typically 20 to 30% too narrow, by our tests."], "structure": {"cell": {"a": 5.211, "b": 7.187, "c": 8.013, "alpha": 114.93, "beta": 94.51, "gamma": 95.14}, "sites": [["Cs", "1a", -0.0051, -0.0024, -0.0009], ["H", "1a", 0.4665, 0.0279, 0.6833], ["H", "1a", 0.5147, 0.956, 0.3171], ["H", "1a", 0.9671, 0.5163, 0.0232], ["As", "1a", 0.1407, 0.3624, 0.6929], ["As", "1a", 0.3886, 0.6744, 0.5587], ["As", "1a", 0.5905, 0.3085, 0.4472], ["As", "1a", 0.8358, 0.6223, 0.3182], ["O", "1a", 0.1028, 0.7601, 0.4737], ["O", "1a", 0.0926, 0.3577, 0.8911], ["O", "1a", 0.2076, 0.6135, 0.7236], ["O", "1a", 0.3094, 0.4101, 0.3821], ["O", "1a", 0.4038, 0.2376, 0.6127], ["O", "1a", 0.4773, 0.927, 0.735], ["O", "1a", 0.5013, 0.058, 0.267], ["O", "1a", 0.5774, 0.7503, 0.3911], ["O", "1a", 0.6752, 0.5764, 0.6193], ["O", "1a", 0.7733, 0.3704, 0.2771], ["O", "1a", 0.874, 0.6342, 0.1157], ["O", "1a", 0.8805, 0.2255, 0.5255]], "relaxed_in": "r²SCAN", "starting_structure": "a guess, made by putting other elements into another crystal's structure, and relaxing or resizing it with learned potentials"}, "values": {"refractive_index_at_long_wavelengths": 1.67, "electronic_permittivity": 2.79, "refractive_index_at_589_nm": 1.69, "refractive_index_at_589_nm_by_polarisation": {"at 35° from a": 1.67, "at 18° from c": 1.69, "at 40° from b": 1.71}, "birefringence_at_long_wavelengths": 0.033, "birefringence_at_589_nm": 0.032, "abbe_number": 52, "onset_of_direct_absorption_at_1_per_μm_eV": 5.43, "onset_above_band_gap_eV": 0.32, "onset_of_direct_absorption_at_10_per_μm_eV": 6.3, "direct_absorption_at_589_nm_per_μm": 0, "efficiency_of_an_ideal_solar_cell_0.5_μm_thick_by_direct_absorption_percent": 0.0}, "ground_state": {"method": "r²SCAN", "program": "dft", "energy_above_hull_meV_per_atom": 0, "magnetic_order": "none"}, "notes_on_the_results": {"notes": ["Every transition is moved up by 1.29 eV, which makes the least direct gap 5.14 eV, as in HSE06. The band gap in HSE06 is 5.11 eV, and without phonons nothing is absorbed between the two.", "The transition across r²SCAN's least direct gap, at Γ, is forbidden or nearly so: its Kane energy 2|p|²/m is under 0.01 eV. The first transition at that point whose mean Kane energy is 1 eV or more lies 1.13 eV higher.", "Some polarisation reaches 1 per μm at 5.26 eV, and at 5.81 eV all of them do, a spread of 0.55 eV. The first polarisation lies at 21° from a and the last at 23° from b, 90° apart.", "Up to 12 eV, the mean ε₂, smoothed by 0.1 eV, has a peak of 1.5 at 7.2 eV.", "The onsets share the error of HSE06's gap. In our tests on crystals other than halides to which it gave 4 to 6 eV, HSE06 missed 14 measured band gaps by 0.4 eV on average, nearly always too narrow, and 28 edges of absorption by as much, either way."]}, "run_times": {"this_property": ["HSE06 single point with band energies (20 atoms, 24 k-points, bands at 4 k-points): 24 s on 16 vCPUs (AMD EPYC).", "r²SCAN single point with independent-particle optics (20 atoms, 72 k-points, 36-point k-mesh for the optics, 131 bands, k·p interpolation between the k-points): 28 s on 16 vCPUs (AMD EPYC).", "r²SCAN single point with independent-particle optics (20 atoms, 72 k-points, 1 k-point for the optics, 35 empty bands): 25 s on 16 vCPUs (AMD EPYC).", "Together these used 21 vCPU-minutes."]}}